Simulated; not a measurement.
{"property": "binding energies and charge levels of a defect pair", "host": "silicon", "formula": "Si", "space_group": "Fd-3m", "defect": "Sb on a site of Si next to an interstitial Cl", "symbol": "Sb_Si–Cl_i", "method": "The defects' values and the gaps are calculated by DFT, and not measured. The main ones are the hybrid HSE06's, with r²SCAN's beside them where those were obtained. The program is the DFT code, a plane-wave PAW code, at 420 eV, with one mean-value k-point in each supercell. In every functional the cell is held at r²SCAN's lattice, and the host's sites and the distances between them are r²SCAN's. At each charge r²SCAN relaxed many starts in the small cell (sites, bonds made or broken, spins and random moves), and the best of those in the main cell. HSE06 then relaxed the best few at the charges that might be stable, with further starts where a carrier might settle on one atom. In the main cell the lowest states' energies add r²SCAN's change from that k-point to a 2×2×2 mesh. Charged cells have Kumagai and Oba's correction (Phys. Rev. B 89, 195205), by our own code, with the static permittivity. Band edges are the perfect crystal's in the same functional, a hybrid's from a coarse mesh plus r²SCAN's change to a fine one, and they aren't shifted to the measured gap. As a check of the size, r²SCAN's lowest structures were relaxed again in the large cell. There is no spin–orbit coupling, dispersion term or vibrational energy. Each run's spin is collinear and fixed. Open shells with no net spin were tried only on dangling bonds in a covalent crystal, or where some moments had turned over by themselves. Holes on separate anions were mostly tried only with parallel spins, so their net spin is undecided.", "known_error": "Against 60 measured levels of pairs, most of them in Si and none a deep one in an oxide, this method's HSE06 missed by 0.09 eV on average and by at most 0.42, so close levels or spins may be in the wrong order, and 14 of the 60 came out metastable or at or beyond a band's edge. Against 18 measured binding energies HSE06 missed by 0.21 eV on average and by at most 0.74, nearly always binding too strongly. Other functionals' values weren't checked against measurements. Levels in wide-gap oxides and nitrides are probably less sure, since they move with the share of exact exchange. The large cell moved about 95% of r²SCAN's levels and bindings by 0.09 eV or less, though it tends to move a layered host's further. Searching 61 defects again, with three times the random moves, found a lower state in HSE06 for 5 of them, by 0.2 to 0.5 eV, and at 7 of 183 stable charges.", "definitions": "The two parts are nearest neighbours of their kinds of site, and an interstitial lies beside its partner or on an atom beside it. A binding energy is the separate parts' energy less the pair's, so it's positive where they attract. At a fixed charge the parts share it in the cheapest way that their counted states allow, which may leave a hole (h⁺) or an electron (e⁻) to the crystal. At a given Fermi level each has its own stable charge, and electrons come and go at that level. A neutral defect is the lowest of its neutral state and its charged ones with their carriers given to the crystal, at the band's edge or self-trapped. Each charge has the lowest sites, shape and spin that were found for it, so a level may join states on unlike sites. Levels are thermodynamic. Stable charges, structures and unlabelled values are HSE06's. A level at or just beyond an edge is of a localised state, and may lie inside the real gap, above all where HSE06's is too narrow. Another functional's values are for the same charges, from its own valence band, and may lie outside its own gap. They're left out where no such state was obtained in it, or its lowest isn't counted. A state isn't counted if a carrier has over 30% of its weight spread on the far half of the atoms, so shallow, hydrogen-like levels are missing, and such a donor or acceptor shows as charged across the gap. Nor is one in which the host breaks down at an extreme charge, by joining its anions with more holes than the parts bring or by further atoms leaving their sites, though most that have a milder charge's shape do count, as do most pairs with v_O at +2. Such states weren't searched in full. A state's energy is its cell's less the perfect cell's, with its electrons exchanged at the valence band's top and no reservoir for its atoms. Its nearest atoms are in Å from its middle. An atom's moment is the spin in its share of the cell, which can be a neighbour's dangling bond's. A small v is a vacancy.", "notes_with_values_in_HSE06_unless_they_name_another_method": ["Some of these results are doubtful; see the notes after them."], "band_gap_eV": {"HSE06": 1.14, "r2SCAN": 0.77}, "binding_energies": {"at_fixed_charge": [{"reaction": "Sb_Si(+1) + Cl_i(+1) → Sb_Si–Cl_i(+2)", "binding_eV": {"HSE06": -0.45, "r2SCAN": -0.43, "r2SCAN_in_the_large_cell": -0.42}}, {"reaction": "Sb_Si(+1) + Cl_i(0) + e⁻ → Sb_Si–Cl_i(0)", "binding_eV": {"HSE06": 0.49}}], "by_fermi_level_in_HSE06": [{"fermi_level": "the valence band's top", "reaction": "Sb_Si(+1) + Cl_i(+1) → Sb_Si–Cl_i(+2)", "binding_eV": {"HSE06": -0.45}}, {"fermi_level": "mid-gap", "reaction": "Sb_Si(+1) + Cl_i(+1) → Sb_Si–Cl_i(+2)", "binding_eV": {"HSE06": -0.45}}, {"fermi_level": "the conduction band's bottom", "reaction": "Sb_Si(+1) + Cl_i(0) + e⁻ → Sb_Si–Cl_i(0)", "binding_eV": {"HSE06": 0.49}}], "between_neutral_defects_in_HSE06": {"binding_eV": {"HSE06": 0.49}, "with_their_carriers_in_the_crystal": ["Sb_Si(+1)"]}}, "stable_charges_in_HSE06": [2, 0], "charge_transition_levels": [{"transition": "(+2/0)", "above_valence_band_eV": {"HSE06": 0.63, "r2SCAN": 0.39, "r2SCAN_in_the_large_cell": 0.39}, "below_conduction_band_in_HSE06_eV": 0.51}], "levels_of_metastable_charges_between": [{"transition": "(+2/+1)", "above_valence_band_eV": {"HSE06": 0.7, "r2SCAN": 0.42}, "below_conduction_band_in_HSE06_eV": 0.44}, {"transition": "(+1/0)", "above_valence_band_eV": {"HSE06": 0.57, "r2SCAN": 0.37}, "below_conduction_band_in_HSE06_eV": 0.58}], "parts_alone": {"Sb_Si": {"stable_charges_in_HSE06": [1], "charge_transition_levels": []}, "Cl_i": {"stable_charges_in_HSE06": [1, 0], "charge_transition_levels": [{"transition": "(+1/0)", "above_valence_band_eV": {"HSE06": 1.07}, "below_conduction_band_in_HSE06_eV": 0.07}]}}, "states": [{"method": "HSE06, with r²SCAN's change to the finer mesh in its energy", "charge": 2, "stable_for_fermi_levels_eV": [0.0, 0.63], "net_spin_μB": 0, "structure": "One Cl lies between the sites, with 2 Si at 2.14 to 2.15 Å. One Sb lies on a 4-fold site of Si, with 4 Si at 2.52 to 2.58 Å. Those two atoms are 3.27 Å apart. Of the host's other atoms, these have drawn apart: Si–Si from 2.36 to 3.94 Å.", "energy_eV": {"HSE06": -6930.507}, "of_which_Kumagai_Oba_correction_eV": 0.613, "nearest_atoms": ["Cl -1.40 -0.32 0.79", "Sb 1.40 0.32 -0.79", "Si 0.23 -1.64 0.35", "Si -1.95 0.82 2.53", "Si 2.80 -1.18 -2.25", "Si 2.71 1.81 0.82", "Si -0.27 1.79 -2.09", "Si -3.10 1.93 0.78", "Si -1.48 -2.64 -0.90", "Si -2.85 -1.03 -2.01", "Si -4.23 0.37 -0.63", "Si -2.99 -0.99 3.58"]}, {"method": "HSE06, with r²SCAN's change to the finer mesh in its energy", "charge": 1, "stable_for_fermi_levels_eV": null, "net_spin_μB": 1, "structure": "One Si lies between the sites, with 2 Si at 2.30 to 2.36 Å, 1 Cl at 2.32 Å and 1 Sb at 2.56 Å. One Cl lies between the sites, with 2 Si at 2.12 to 2.32 Å. One Sb lies on a 4-fold site of Si, with 4 Si at 2.52 to 2.56 Å and 1 Cl at 3.24 Å. A 4-fold site of Si is empty, 1.13 Å from the Si, 1.31 Å from the Cl and 2.52 Å from the Sb. Its largest moments, in μB, are 0.29 on Si.", "energy_eV": {"HSE06": -6929.804}, "of_which_Kumagai_Oba_correction_eV": 0.204}, {"method": "HSE06, with r²SCAN's change to the finer mesh in its energy", "charge": 0, "stable_for_fermi_levels_eV": [0.63, 1.14], "net_spin_μB": 0, "structure": "One Cl lies between the sites, with 1 Si at 2.08 Å and 1 Sb at 2.71 Å. One Sb lies between the sites, with 6 Si at 2.53 to 3.03 Å and 1 Cl at 2.71 Å. A 4-fold site of Si is empty, 1.34 Å from the Cl and 1.47 Å from the Sb. Those two atoms are 2.71 Å apart.", "energy_eV": {"HSE06": -6929.238}, "of_which_Kumagai_Oba_correction_eV": 0, "nearest_atoms": ["Cl -1.09 0.42 0.66", "Sb 0.97 -0.63 -0.76", "Si -1.69 1.98 1.89", "Si 1.66 1.71 -1.45", "Si 1.68 -1.34 1.58", "Si -1.35 -1.42 -1.53", "Si -2.81 0.28 3.03", "Si 2.96 0.23 -2.75", "Si 2.98 -2.65 0.11", "Si 0.13 -2.69 -2.80", "Si -2.75 3.09 0.14"], "next_state_found": {"method": "HSE06, with r²SCAN's change to the finer mesh in its energy", "higher_by_eV": {"HSE06": 0.2}, "net_spin_μB": 0, "structure": "One Si lies between the sites, with 5 Si at 2.36 to 2.93 Å, 1 Sb at 2.57 Å and 1 Cl at 2.73 Å. One Cl lies between the sites, with 1 Si at 2.07 Å. One Sb lies on a 4-fold site of Si, with 4 Si at 2.54 to 2.57 Å. A 4-fold site of Si is empty, 1.66 Å from the Si, 1.21 Å from the Cl and 2.40 Å from the Sb."}}], "search": {"charges_tried": [-2, -1, 0, 1, 2, 3, 4], "r2SCAN_relaxations_in_the_small_cell": 423, "r2SCAN_relaxations_in_the_main_cell": 38, "HSE06_relaxations": 10}, "host_crystal": {"lattice": "relaxed in r²SCAN", "primitive_cell_Å": ["0.0000 2.7221 -2.7221", "-2.7221 -2.7221 0.0000", "0.0000 2.7221 2.7221"], "atoms_Å": ["Si -2.0415 0.6805 -2.0416", "Si -0.6805 2.0416 2.0416"], "static_permittivity_in_r2SCAN_xx_yy_zz": [11.7, 11.7, 11.7], "supercells": {"small": {"atoms": 64, "nearest_image_Å": 10.9}, "main": {"atoms": 216, "nearest_image_Å": 16.3, "matrix": [[-3, -6, -3], [-3, 0, 3], [-3, 0, -3]], "k_point": [0.23, -0.23, -0.25]}, "large": {"atoms": 512, "nearest_image_Å": 21.8}}}, "notes_on_the_results": {"notes_with_values_in_HSE06_unless_they_name_another_method": ["Sb_Si–Cl_i(+2) was, in r²SCAN, 0.16 eV lower with its parts further apart, which isn't counted."]}, "run_times": ["search of many r²SCAN relaxations, four at a time, in the small cell, 11 runs (64 to 65 atoms): 256 to 1,177 s each on 16 vCPUs (AMD EPYC).", "r²SCAN relaxation, in the main cell, 39 runs: 70 to 497 s each on 8 vCPUs (AMD EPYC, Intel Xeon).", "HSE06 band edges, in the primitive cell (2 atoms): 7 s on 32 vCPUs (AMD EPYC).", "r²SCAN band edges, in the primitive cell, 2 runs (2 atoms): 6 to 14 s each on 32 vCPUs (AMD EPYC).", "HSE06 relaxation, in the main cell, 11 runs: 7 to 23 s each on one H100.", "r²SCAN single point, in the main cell on 2×2×2 k-points, 16 runs: 87 to 336 s each on 16 vCPUs (AMD EPYC).", "r²SCAN single point, in the main cell, 6 runs: 62 to 144 s each on 8 vCPUs (AMD EPYC).", "r²SCAN relaxation, in the large cell: 113 s on 32 vCPUs (AMD EPYC).", "r²SCAN relaxation, in the large cell, 2 runs: 10 to 14 s each on one H100."]}